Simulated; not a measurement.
{"formula": "BiIn3Te6", "space_group": "P2_1/m", "property": "point defect", "of": {"defect": "In vacancy", "site": ["In", "2e", 0.4576, 0.25, 0.6641]}, "method": {"name": "r²SCAN+rVV10 supercell at one k-point, searched from several starting structures in PBEsol, corrected for its size, and set against HSE06's band edges", "program": "VASP 6.6.1, with our DFT code for the band edges and the permittivity, and pydefect 0.10.1 for the correction", "known_error": "This sort of defect wasn't checked systematically, but donors' levels deeper than 0.1 eV were 0.4 eV from measured ones on average, and anion vacancies' 0.6 eV; formation energies were 0.5 eV off for Schottky and Frenkel pairs, nearly all in halides, and a like calculation of neutral oxygen vacancies was 0.8 eV off; those tests had no host whose gap r²SCAN closes."}, "notes": ["Only the nearest neighbours are listed, so longer bonds may be left out.", "The remaining notes are on the crystal's structure and ground state.", "Without spin–orbit coupling, the gap in r²SCAN+rVV10 of a compound of Pb, Bi or Po can be far wider than the real one, as it is in PbTe and Bi₂Te₃."], "caution": "Some of these results are doubtful; see the notes after them.", "values": {"host_band_gap_eV": 0.24, "stable_charges": [-2, -3], "further_charges_may_be_stable": true, "transition_levels": [{"charges": "-2/-3", "above_valence_band_eV": null, "below_conduction_band_eV": null}], "formation_energy_with_fermi_level_at_valence_band_top_eV": {"-2": null, "-3": 0.35}, "formation_energy_with_fermi_level_in_mid_gap_eV": -0.01, "growth_for_these_energies": {"favours_the_defect": "most", "chemical_potentials_from_elements_at_0_K_eV": {"In": -1.03}, "in_equilibrium_with": ["the phases into which the crystal would decompose, in its place", "solid In₂Te₃ from our own calculations", "solid In₂Te₅ from the Materials Project"]}, "opposite_growth": {"chemical_potentials_from_elements_at_0_K_eV": {"In": -0.64}, "in_equilibrium_with": ["the phases into which the crystal would decompose, in its place", "solid In₂Te₃ from our own calculations", "solid In₇Te₁₀ from the Materials Project"], "adds_to_formation_energy_eV": 0.39}}, "structure": {"cell": {"a": 12.458, "b": 4.265, "c": 13.889, "beta": 116.92}, "sites": [["Bi", "2e", 0.2268, 0.25, 0.2398], ["In", "2e", 0.2086, 0.25, 0.9373], ["In", "2e", 0.4576, 0.25, 0.6641], ["In", "2e", 0.8454, 0.25, 0.3108], ["Te", "2e", 0.0066, 0.25, 0.7225], ["Te", "2e", 0.2067, 0.25, 0.5665], ["Te", "2e", 0.4352, 0.25, 0.1875], ["Te", "2e", 0.6366, 0.25, 0.5903], ["Te", "2e", 0.6503, 0.25, 0.1016], ["Te", "2e", 0.8723, 0.25, 0.961]], "relaxed_in": "r²SCAN+rVV10", "starting_structure": "a calculated one from the Alexandria database"}, "ground_state": {"method": "r²SCAN+rVV10", "program": "our DFT code", "energy_above_hull_meV_per_atom": 69, "magnetic_order": "none"}, "notes_on_the_results": {"notes": ["Charges from +1 to −3 were calculated, in a supercell of 60 atoms whose images lie 12.5 Å apart. There, at one mean-value k-point, away from Γ, VASP relaxed 27 defect structures with PBEsol, and then, with r²SCAN+rVV10, the best at each charge that the defect held. A relaxation stops, often at its first step in the second functional, once it is predicted to gain under 4 meV more in the first or 8 meV in the second, and that gain is counted. One that runs out of steps may have up to 50 meV left. The size correction (after Kumagai and Oba) uses a static permittivity of 19 to 107 by axis, from our DFT code's perturbation theory with r²SCAN. That functional gives this crystal a direct gap of only 0.51 eV, so the permittivity is a rough one, from a coarse k-mesh that avoids the points of high symmetry. Of three sites it is on the one that is lowest at a charge of −3, by 0.68 and 0.94 eV in PBEsol. Its other charges were started only there, and on another site its levels may differ.", "Aligned by the mean electrostatic potential, HSE06's valence-band top lies 0.12 eV below r²SCAN+rVV10's, and its conduction-band bottom 0.07 eV above r²SCAN+rVV10's, whose gap is 0.05 eV with the supercell's settings. Spin–orbit coupling is left out, and may narrow that gap by up to about 1 eV. Unless it is said below, a deep level stays put while those edges move, so its depth changes by that edge's shift.", "The level (−2/−3) isn't settled: at a charge of −2, not every starting structure settled in the search for a distortion that traps its hole. It isn't known whether the defect can turn positive.", "At a charge of −3, its 4 nearest Te (at first 2.79 to 2.84 Å away) move by up to 0.8 Å outwards and 0.3 Å inwards.", "At a charge of −1 it or the atoms near it can rearrange, but the best such structure that was found misses being stable by 0.03 eV where it comes nearest: one Te atom nearby moves 1.0 Å towards the site, and then has 1 In at 2.79 Å and 2 Te at 3.06 to 3.10 Å, while 2 other Te atoms move 0.8 Å.", "These energies put the crystal 69 meV per atom above its competing phases of other formulas, so it is taken as level with them, which narrows the chemical potentials' range or fixes them.", "At a charge of −1 at least one starting structure didn't settle, or rearranged the whole cell, and is left out. At a charge of −1 or above, the vacancy's holes can bond the anions around it in many ways. So further starting structures brought those anions together, or moved one towards the empty site. The most promising new structures, if any, were also relaxed in r²SCAN+rVV10, and count where it finds them clearly lower. A still lower one isn't ruled out.", "These further numbers aren't settled. By r²SCAN+rVV10's own states, at +1, −1 and −3, (−1/−3) lies 0.01 eV above the valence-band top. With a calculated band mass of 0.4 free-electron masses, a hydrogen-like model would bind the hole at a charge of −2 by roughly 0.034 eV.", "Whether a charge more positive than −2 is stable isn't known, since that turns on an energy that this method can't give.", "These numbers aren't settled, and are only for information. With the Fermi level at the valence-band top, the formation energy came out at 1.19 eV at a charge of +1, 0.30 eV or less at 0, 0.30 eV or less at −1 and 0.32 eV or less at −2. A bound isn't a run's energy, but that of the next charge with a weakly bound carrier added.", "With the Fermi level less than 0.13 eV below the conduction-band bottom its energy is below zero, so it would form until it had pushed the Fermi level back. No growth is in equilibrium with so unstable a crystal. Its own atoms' chemical potentials are on average 0.07 eV higher than those that are used, and one element's may be many times that, which would shift the formation energies, but not the levels.", "The remaining notes are on the crystal's structure and ground state.", "Spin–orbit coupling takes the ground state's density of states at the Fermi level from 0.00 to 0.02 per eV per atom."]}, "run_times": {"this_property": ["Our DFT code, r²SCAN single point (20 atoms, 18 k-points): 22 s on 4 vCPUs (AMD EPYC).", "Our DFT code, r²SCAN single point (20 atoms, 70 k-points): 16 s on 16 vCPUs (AMD EPYC).", "Our DFT code, r²SCAN single point with band energies, 4 runs (20 atoms, 40 k-points): from 16 s (bands at 15 k-points) to 37 s (bands at 83 k-points) on 16 vCPUs (AMD EPYC), summing to 91 s.", "Our DFT code, HSE06 single point with band energies, 5 runs (20 atoms, 18 k-points): from 5.8 min (bands at 10 k-points) to 11 min (bands at 6 k-points) on 32 vCPUs, summing to 41 min.", "Our DFT code, r²SCAN single point with band energies (20 atoms, 48 k-points, bands at 4 k-points): 16 s on 16 vCPUs (AMD EPYC).", "Our DFT code, r²SCAN DFPT permittivity and Born charges with their ground state (20 atoms, 15 k-points): 6.9 min on 16 vCPUs (AMD EPYC).", "Our DFT code, r²SCAN DFPT Γ-point phonons with their ground state (20 atoms, 15 k-points): 40 min on 16 vCPUs (AMD EPYC).", "pydefect, finite-size charge corrections, 29 runs: 2 to 4 s each on 4 vCPUs, summing to 72 s.", "Its runs, timed or not, include those on the perfect crystal, and any on an element, but not those behind its hull of competing phases."]}}